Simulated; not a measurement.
{"formula": "Ta3W", "space_group": "Cmmm", "property": "plasma frequency and Fermi velocity", "method": {"name": "r²SCAN", "program": "The DFT code and BoltzTraP2 26.3.1", "known_error": "In our tests on 28 metals, its plasma frequencies missed the measured ones by 13% in the median and were mostly too high, most of all in the magnets Fe and FeSn, at 1.7 and 2.6 times the measured."}, "notes": ["BoltzTraP2 interpolated the bands from 1237 irreducible k-points. The sums over the Fermi surface are at 300 K, without spin–orbit coupling. The plasma frequency is Drude's, unscreened. All electrons are taken to have one mean free path λ, which isn't calculated. Correlations that make electrons heavier are left out."], "caution": "The crystal's structure or ground state is in some doubt; see the notes after the results.", "structure": {"cell": {"a": 3.248, "b": 4.663, "c": 9.199}, "sites": [["Ta", "2a", 0, 0, 0], ["Ta", "4l", 0, 0.5, 0.2578], ["W", "2d", 0, 0, 0.5]], "relaxed_in": "r²SCAN", "starting_structure": "a calculated one from the Alexandria database"}, "values": {"plasma_frequency_eV": 7.31, "rms_fermi_velocity_1e5_m_per_s": 6.02, "resistivity_times_mean_free_path_1e-16_ohm_m2": 6.03, "lowest_plasma_frequency_eV": 6.79, "highest_plasma_frequency_eV": 8.17, "resistivity_times_mean_free_path_along_best_axis_1e-16_ohm_m2": 4.79, "resistivity_times_mean_free_path_along_worst_axis_1e-16_ohm_m2": 7.18}, "ground_state": {"method": "r²SCAN", "program": "dft", "energy_above_hull_meV_per_atom": 39, "magnetic_order": "none"}, "notes_on_the_results": {"notes": ["The plasma frequency is 8.17 eV along a, 6.90 along c and 6.79 along b, with a root mean square of 7.31. On their own k-mesh, these sums have 0.98 states per eV and atom at the Fermi level.", "The resistivity times λ is 4.79 × 10⁻¹⁶ Ω m² along a, 6.70 along b and 7.18 along c, with a harmonic mean of 6.03.", "The remaining notes are on the crystal's structure and ground state.", "The crystal lies 39 meV per atom above another structure of this formula, one from Alexandria in space group Immm."]}, "run_times": {"this_property": ["r²SCAN single point with band energies, 4 runs (4 atoms, 648 k-points): from 11 s (bands at 320 k-points) to 21 s (bands at 489 k-points) on 4 vCPUs (AMD EPYC), summing to 65 s.", "r²SCAN single point with band energies (4 atoms, 648 k-points, bands at 1,237 k-points): 11 s on 16 vCPUs (AMD EPYC).", "BoltzTraP2, band interpolation and Boltzmann transport, 3 runs (4 atoms): from 15 s (6 bands, 187 irreducible k-points) to 25 s (7 bands, 1,237 irreducible k-points) on 4 vCPUs (AMD EPYC), summing to 58 s.", "Together these used 11 vCPU-minutes."]}}